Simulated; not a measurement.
{"material": "amorphous SiO₂/largely crystalline HfO₂ with an oxide layer of 75% Lu and 25% W", "family": "dipole layers between amorphous silica and largely crystalline hafnia", "design": {"dopant": "W", "codopant": "Lu", "share": 75}, "added_cations_1e14_per_cm2": {"Lu": 5.44, "W": 1.81}, "method": "Learned potentials made this structure. NEP89 quenched the two films, and PET-MAD relaxed them, and then, with every mass set to 25 u, melted the middle of the stack at 5000 K, held it at 3200 K for 4.5 ps, cooled it to 1400 K in 9 ps and then to 100 K, and relaxed it. r²SCAN at 500 eV (PAW, Γ point, dipole correction) then relaxed it for up to 12 steps, towards 0.12 eV/Å. Atoms tagged 0 stayed where the potentials put them, and those tagged 2 moved as one body. The undoped stacks' and crystalline oxides' values were calculated beforehand in the DFT code, with the same PAW files. A threshold shift is the vacuum step of a blank, which is the same stack with a layer of HfO₂, less this stack's.", "check_against_measurements": "This method missed its check: for six elements, differences between mean shifts were 0.32 V off, where 0.25 was allowed and predicting no change gives 0.44. That supports a large change's direction, and not its size. The other quantities are unchecked. No measured shift was compared for Lu. No measured shift was compared for W.", "limits": "There is no silicon channel, gate metal or fixed charge, and the layer was put at the interface by hand. The potentials have no explicit long-range electrostatics. PET-MAD's energies favour large dipoles more than r²SCAN's do, so it probably exaggerates differences between layers. The slab's free faces can set its gap. The melt's height is fixed by an assumed volume for each oxide, which the added thickness mostly repeats.", "note": "This is one small glass. Its step scatters from glass to glass by 0.6 to 1.2 V, depending on the layer, so only the mean of many is a prediction. A state's shares are as the DFT code divides it among the atoms, and another division would give other shares.", "zero_of_the_shifts": "The blank only adds HfO₂ to HfO₂, which should shift nothing, yet its vacuum step lies 0.26 ± 0.05 V from that of the stack with no layer, for an unknown cause. So the zero of these shifts is unsure by about that much, and those from the blank were mostly more negative than the measured ones. This layer's mean shift is negative from the blank and positive from the stack with no layer, so the calculation doesn't show which way it moves a threshold.", "threshold_shift_of_all_cells_V": {"mean": -0.104, "standard_error": 0.07, "cells": 127, "mean_from_the_stack_with_no_layer": 0.164}, "r2SCAN": {"vacuum_step_hafnia_less_silica_eV": -1.374, "slab_gap_eV": 2.816, "highest_filled_state_shares": {"O": 0.91, "Si": 0.01, "Hf": 0.04, "Lu": 0.04, "W": 0.0}, "lowest_empty_state_shares": {"O": 0.37, "Si": 0.0, "Hf": 0.05, "Lu": 0.02, "W": 0.55}, "threshold_shift_V": -0.484, "largest_force_left_eV_per_angstrom": 0.118, "dopants": {"Lu": {"effective_coordination_number": 4.96, "oxygen_bond_angstrom": 2.184, "share_of_its_oxygens_on_Si": 0.32, "share_of_its_oxygens_on_Hf": 0.45}, "W": {"effective_coordination_number": 5.22, "oxygen_bond_angstrom": 1.906, "share_of_its_oxygens_on_Si": 0.0, "share_of_its_oxygens_on_Hf": 0.75}}, "Si_O_Si_bridges": 45, "oxygens_on_one_Si": 6, "O_O_bonds": 0}, "structure_from_the_learned_potentials": {"cell_angstrom": [10.5, 10.5, 30.0], "elements": "O O Si O Si O O O O O Si Si O O O O O O O Si O O Si O O O O O Si O O O O Si O Si O Si O O Si O O O Si O O O Si O Si Si Si Si Si O O O O O O O O O Si Si Si Si O Si O Si Hf O O O Hf Hf O O O O O O Hf Hf O O O O O O O O O O O O O O O Hf Hf O O Hf Hf O O Hf Hf O O O Hf O O Hf Hf Hf O Hf O O O O O Hf O O Hf Hf O Hf O O O O Hf Hf O O Hf Hf O Lu O O O O O W O O W Lu Lu O Lu Lu O O O Lu O O O", "tags": "00010011011110000011101100110101000001010110010010111111110011111000000011221221212122212111122122222211211112222122112211212112221121111212111211111111111111111111111", "positions_angstrom": [[3.497, 2.172, 6.596], [4.709, 10.22, 8.923], [0.591, 2.062, 8.958], [7.477, 2.576, 9.692], [2.102, 1.363, 6.606], [1.678, 7.81, 5.498], [0.82, 2.112, 10.551], [3.016, 3.374, 11.513], [9.574, 1.588, 8.614], [8.481, 0.362, 10.778], [6.915, 4.031, 10.097], [9.428, 5.184, 11.799], [5.612, 3.879, 11.029], [1.025, 2.388, 5.941], [9.637, 4.157, 6.689], [4.038, 8.484, 6.15], [7.383, 0.137, 8.565], [5.687, 0.768, 6.756], [4.572, 7.978, 11.246], [4.209, 4.486, 11.581], [10.226, 6.003, 10.626], [10.448, 8.305, 9.231], [4.536, 1.009, 9.907], [8.06, 4.692, 11.053], [1.365, 6.654, 7.879], [8.922, 6.267, 8.31], [8.176, 7.559, 10.573], [2.291, 7.776, 10.151], [2.509, 8.99, 6.256], [8.475, 9.026, 12.715], [2.26, 10.498, 5.731], [3.093, 0.946, 10.626], [4.19, 7.248, 8.527], [8.236, 1.189, 9.433], [9.948, 6.637, 5.964], [6.011, 10.142, 7.898], [7.526, 5.428, 6.269], [3.781, 7.151, 10.106], [5.747, 3.474, 6.671], [5.257, 9.674, 13.101], [4.978, 2.168, 7.211], [0.228, 8.331, 15.788], [10.224, 4.158, 12.688], [4.911, 2.234, 8.854], [9.001, 5.64, 6.818], [6.467, 7.361, 12.798], [5.216, 6.1, 6.631], [1.629, 1.094, 8.155], [0.805, 0.433, 13.706], [0.963, 3.523, 8.318], [4.974, 8.073, 12.824], [9.442, 7.052, 9.634], [5.707, 0.681, 12.771], [2.178, 2.019, 11.431], [7.943, 7.598, 12.195], [3.776, 5.6, 10.489], [3.948, 7.574, 13.977], [0.284, 1.09, 15.111], [6.573, 4.87, 8.724], [2.074, 9.091, 7.809], [7.349, 0.875, 13.101], [5.54, 1.018, 11.202], [9.975, 0.669, 12.789], [1.771, 1.628, 12.974], [8.6, 0.079, 12.333], [6.244, 4.941, 7.117], [4.938, 7.596, 7.159], [1.471, 7.997, 8.804], [6.199, 8.6, 7.431], [1.042, 6.544, 6.28], [1.518, 5.007, 5.996], [0.704, 3.779, 6.716], [9.951, 9.49, 20.331], [8.363, 2.786, 20.663], [6.432, 6.591, 22.686], [9.932, 4.068, 22.497], [3.788, 1.718, 15.64], [8.182, 5.475, 22.979], [8.178, 9.354, 24.432], [8.103, 5.38, 20.775], [6.432, 4.066, 22.495], [1.225, 5.471, 20.867], [2.931, 6.59, 22.688], [9.676, 0.093, 18.673], [4.681, 5.476, 22.978], [1.18, 0.228, 22.964], [8.185, 6.916, 24.499], [7.157, 4.896, 18.402], [9.931, 1.347, 22.678], [8.35, 8.304, 17.466], [1.071, 3.048, 20.117], [3.801, 2.387, 17.462], [3.26, 10.304, 18.648], [4.679, 9.355, 24.436], [4.682, 6.915, 24.502], [4.798, 4.972, 20.811], [6.429, 9.319, 22.483], [4.68, 4.102, 24.448], [9.932, 6.593, 22.677], [4.679, 1.66, 24.493], [9.932, 9.322, 22.481], [6.432, 8.065, 24.069], [9.946, 4.1, 20.31], [8.095, 0.065, 20.808], [2.931, 9.316, 22.482], [7.048, 1.396, 15.355], [8.173, 6.697, 18.653], [5.574, 0.737, 16.434], [1.427, 9.494, 13.589], [1.18, 5.476, 22.977], [9.932, 8.063, 24.064], [1.182, 4.102, 24.449], [1.181, 1.659, 24.495], [4.745, 10.089, 20.793], [2.931, 8.065, 24.069], [2.93, 1.342, 22.677], [2.787, 0.125, 15.676], [4.652, 1.249, 18.783], [9.931, 2.809, 24.076], [6.431, 2.808, 24.075], [4.006, 2.301, 20.286], [1.452, 6.468, 19.103], [8.18, 4.101, 24.451], [9.654, 3.852, 15.72], [2.93, 4.066, 22.493], [4.673, 5.679, 16.806], [8.347, 8.079, 20.195], [4.68, 0.226, 22.963], [1.176, 6.914, 24.499], [6.431, 1.343, 22.68], [8.164, 1.493, 19.117], [6.562, 4.081, 20.336], [8.181, 1.66, 24.497], [2.788, 9.404, 20.268], [1.155, 0.008, 20.89], [6.546, 10.411, 18.766], [10.043, 5.825, 18.887], [1.18, 9.354, 24.435], [2.897, 3.895, 20.359], [8.181, 0.229, 22.963], [3.403, 7.532, 19.605], [5.975, 7.646, 18.789], [6.552, 9.154, 20.357], [2.931, 2.808, 24.073], [5.211, 1.656, 13.97], [3.458, 5.378, 14.869], [8.25, 1.706, 16.947], [2.397, 7.177, 17.235], [0.934, 8.304, 19.696], [8.548, 5.83, 16.618], [8.932, 6.44, 12.89], [8.29, 3.967, 16.924], [9.234, 3.296, 18.424], [7.82, 10.068, 15.493], [4.17, 7.011, 17.866], [9.691, 10.052, 16.533], [2.404, 8.662, 15.291], [1.307, 5.607, 14.78], [9.979, 6.529, 15.092], [6.484, 9.199, 16.982], [4.343, 5.01, 13.063], [2.929, 5.15, 18.768], [4.521, 8.354, 16.697], [0.761, 3.398, 14.39], [2.809, 3.338, 14.98], [6.374, 2.47, 19.075], [6.914, 3.486, 15.836]]}, "structure_after_r2SCAN": {"cell_angstrom": [10.5, 10.5, 30.0], "elements": "O O Si O Si O O O O O Si Si O O O O O O O Si O O Si O O O O O Si O O O O Si O Si O Si O O Si O O O Si O O O Si O Si Si Si Si Si O O O O O O O O O Si Si Si Si O Si O Si Hf O O O Hf Hf O O O O O O Hf Hf O O O O O O O O O O O O O O O Hf Hf O O Hf Hf O O Hf Hf O O O Hf O O Hf Hf Hf O Hf O O O O O Hf O O Hf Hf O Hf O O O O Hf Hf O O Hf Hf O Lu O O O O O W O O W Lu Lu O Lu Lu O O O Lu O O O", "tags": "00010011011110000011101100110101000001010110010010111111110011111000000011221221212122212111122122222211211112222122112211212112221121111212111211111111111111111111111", "positions_angstrom": [[3.497, 2.172, 6.596], [4.709, 10.22, 8.923], [0.591, 2.062, 8.958], [7.486, 2.568, 9.707], [2.102, 1.363, 6.606], [1.678, 7.81, 5.498], [0.853, 2.161, 10.531], [3.06, 3.53, 11.364], [9.574, 1.588, 8.614], [8.583, 0.317, 10.726], [6.955, 4.04, 10.087], [9.52, 5.173, 11.713], [5.668, 3.89, 11.026], [1.025, 2.388, 5.941], [9.637, 4.157, 6.689], [4.038, 8.484, 6.15], [7.383, 0.137, 8.565], [5.687, 0.768, 6.756], [4.664, 8.193, 11.161], [4.305, 4.563, 11.588], [10.296, 6.005, 10.544], [10.448, 8.305, 9.231], [4.581, 1.014, 9.9], [8.127, 4.701, 11.004], [1.365, 6.654, 7.879], [8.922, 6.267, 8.31], [8.211, 7.574, 10.525], [2.315, 7.82, 10.149], [2.509, 8.99, 6.256], [8.577, 9.027, 12.692], [2.26, 10.498, 5.731], [3.138, 1.02, 10.594], [4.19, 7.248, 8.527], [8.236, 1.189, 9.433], [9.948, 6.637, 5.964], [6.011, 10.142, 7.898], [7.526, 5.428, 6.269], [3.835, 7.272, 10.115], [5.747, 3.474, 6.671], [5.495, 9.739, 13.108], [4.978, 2.168, 7.211], [0.666, 8.444, 15.588], [10.366, 4.145, 12.538], [4.911, 2.234, 8.854], [9.001, 5.64, 6.818], [6.563, 7.37, 12.698], [5.216, 6.1, 6.631], [1.629, 1.094, 8.155], [1.064, 0.555, 13.553], [0.963, 3.523, 8.318], [5.133, 8.18, 12.721], [9.468, 7.052, 9.604], [5.871, 0.76, 12.735], [2.26, 2.161, 11.318], [8.047, 7.607, 12.139], [3.931, 5.761, 10.583], [4.127, 7.644, 13.851], [0.573, 1.237, 14.942], [6.573, 4.87, 8.724], [2.074, 9.091, 7.809], [7.532, 0.981, 12.972], [5.607, 1.019, 11.169], [10.177, 0.584, 12.695], [1.922, 1.819, 12.868], [8.758, 0.076, 12.281], [6.244, 4.941, 7.117], [4.938, 7.596, 7.159], [1.471, 7.997, 8.804], [6.199, 8.6, 7.431], [1.042, 6.544, 6.28], [1.518, 5.007, 5.996], [0.704, 3.779, 6.716], [10.613, 9.807, 19.934], [9.026, 3.097, 20.291], [7.117, 6.975, 22.267], [10.617, 4.452, 22.078], [4.091, 1.926, 15.728], [8.867, 5.86, 22.56], [8.863, 9.739, 24.013], [8.737, 5.69, 20.357], [7.117, 4.451, 22.076], [1.933, 5.812, 20.43], [3.617, 6.974, 22.269], [10.304, 0.396, 18.285], [5.366, 5.861, 22.559], [1.865, 0.612, 22.545], [8.87, 7.3, 24.08], [7.64, 5.184, 18.108], [10.616, 1.732, 22.259], [8.806, 8.574, 17.188], [1.8, 3.397, 19.711], [4.231, 2.716, 17.549], [3.96, 10.652, 18.324], [5.364, 9.74, 24.017], [5.367, 7.299, 24.083], [5.479, 5.482, 20.417], [7.114, 9.703, 22.064], [5.365, 4.486, 24.029], [10.617, 6.978, 22.258], [5.364, 2.044, 24.074], [10.617, 9.706, 22.062], [7.117, 8.45, 23.65], [10.618, 4.417, 19.901], [8.778, 0.394, 20.43], [3.617, 9.701, 22.063], [7.367, 1.689, 15.144], [8.767, 6.922, 18.37], [5.986, 1.064, 16.385], [1.841, 9.697, 13.425], [1.866, 5.86, 22.558], [10.617, 8.448, 23.645], [1.867, 4.486, 24.03], [1.866, 2.044, 24.076], [5.416, 10.531, 20.396], [3.617, 8.449, 23.65], [3.616, 1.727, 22.258], [3.091, 0.342, 15.651], [5.396, 1.556, 18.63], [10.617, 3.194, 23.658], [7.116, 3.193, 23.656], [5.137, 2.902, 20.132], [2.073, 6.817, 18.644], [8.865, 4.486, 24.032], [9.909, 4.2, 15.342], [3.615, 4.45, 22.074], [5.398, 5.881, 16.486], [9.003, 8.403, 19.852], [5.365, 0.611, 22.544], [1.862, 7.299, 24.08], [7.116, 1.727, 22.262], [8.847, 1.809, 18.747], [7.096, 4.308, 19.979], [8.866, 2.044, 24.078], [3.427, 9.72, 19.873], [1.811, 0.339, 20.47], [7.222, 10.688, 18.457], [10.675, 6.128, 18.51], [1.865, 9.739, 24.016], [3.629, 4.223, 19.938], [8.866, 0.614, 22.544], [3.948, 7.865, 19.218], [6.545, 7.837, 18.518], [7.26, 9.456, 20.02], [3.616, 3.193, 23.654], [5.411, 1.756, 13.924], [3.695, 5.56, 14.9], [8.741, 2.062, 16.593], [2.994, 7.176, 16.768], [1.548, 8.656, 19.183], [8.971, 6.098, 16.396], [9.051, 6.447, 12.792], [8.646, 4.197, 16.653], [9.834, 3.619, 18.042], [8.19, 10.375, 15.283], [4.883, 7.117, 17.634], [10.115, 10.181, 16.253], [2.796, 8.866, 15.154], [1.603, 5.687, 14.491], [10.338, 6.668, 14.814], [6.927, 9.455, 16.724], [4.476, 4.981, 13.09], [3.708, 5.532, 18.398], [5.002, 8.528, 16.488], [1.081, 3.54, 14.223], [3.063, 3.481, 15.063], [7.101, 2.784, 18.563], [7.227, 3.739, 15.596]]}, "run_times": ["melt and quench of 2 cells with the learned potential PET-MAD, 64 runs (167 atoms): 3,317 to 6,830 s each on 4 vCPUs (AMD EPYC).", "r²SCAN relaxation, 128 runs (167 atoms): 148 to 882 s each on 16 vCPUs (AMD EPYC, Intel Xeon).", "HSE06 single point, 4 runs (167 atoms): 535 to 853 s each on 16 vCPUs (AMD EPYC, Intel Xeon)."]}